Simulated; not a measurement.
{"material": "amorphous SiO₂/largely crystalline HfO₂ with an oxide layer of 75% Pa and 25% Nb", "family": "dipole layers between amorphous silica and largely crystalline hafnia", "design": {"dopant": "Nb", "codopant": "Pa", "share": 75}, "added_cations_1e14_per_cm2": {"Nb": 1.81, "Pa": 5.44}, "method": "Learned potentials made this structure. NEP89 quenched the two films, and PET-MAD relaxed them, and then, with every mass set to 25 u, melted the middle of the stack at 5000 K, held it at 3200 K for 4.5 ps, cooled it to 1400 K in 9 ps and then to 100 K, and relaxed it. r²SCAN at 500 eV (PAW, Γ point, dipole correction) then relaxed it for up to 12 steps, towards 0.12 eV/Å. Atoms tagged 0 stayed where the potentials put them, and those tagged 2 moved as one body. The undoped stacks' and crystalline oxides' values were calculated beforehand in the DFT code, with the same PAW files. A threshold shift is the vacuum step of a blank, which is the same stack with a layer of HfO₂, less this stack's.", "check_against_measurements": "This method missed its check: for six elements, differences between mean shifts were 0.32 V off, where 0.25 was allowed and predicting no change gives 0.44. That supports a large change's direction, and not its size. The other quantities are unchecked. No measured shift was compared for Nb. No measured shift was compared for Pa.", "limits": "There is no silicon channel, gate metal or fixed charge, and the layer was put at the interface by hand. The potentials have no explicit long-range electrostatics. PET-MAD's energies favour large dipoles more than r²SCAN's do, so it probably exaggerates differences between layers. The slab's free faces can set its gap. The melt's height is fixed by an assumed volume for each oxide, which the added thickness mostly repeats.", "note": "This is one small glass. Its step scatters from glass to glass by 0.6 to 1.2 V, depending on the layer, so only the mean of many is a prediction. A state's shares are as the DFT code divides it among the atoms, and another division would give other shares.", "zero_of_the_shifts": "The blank only adds HfO₂ to HfO₂, which should shift nothing, yet its vacuum step lies 0.26 ± 0.05 V from that of the stack with no layer, for an unknown cause. So the zero of these shifts is unsure by about that much, and those from the blank were mostly more negative than the measured ones. This layer's mean shift is negative from the blank and positive from the stack with no layer, so the calculation doesn't show which way it moves a threshold.", "threshold_shift_of_all_cells_V": {"mean": -0.155, "standard_error": 0.06, "cells": 128, "mean_from_the_stack_with_no_layer": 0.11}, "r2SCAN": {"vacuum_step_hafnia_less_silica_eV": -2.022, "slab_gap_eV": 2.724, "highest_filled_state_shares": {"Si": 0.02, "O": 0.95, "Hf": 0.01, "Nb": 0.0, "Pa": 0.02}, "lowest_empty_state_shares": {"Si": 0.0, "O": 0.1, "Hf": 0.0, "Nb": 0.01, "Pa": 0.88}, "threshold_shift_V": 0.395, "largest_force_left_eV_per_angstrom": 0.117, "dopants": {"Nb": {"effective_coordination_number": 5.67, "oxygen_bond_angstrom": 1.988, "share_of_its_oxygens_on_Si": 0.09, "share_of_its_oxygens_on_Hf": 0.82}, "Pa": {"effective_coordination_number": 5.12, "oxygen_bond_angstrom": 2.172, "share_of_its_oxygens_on_Si": 0.46, "share_of_its_oxygens_on_Hf": 0.46}}, "Si_O_Si_bridges": 40, "oxygens_on_one_Si": 16, "O_O_bonds": 0}, "structure_from_the_learned_potentials": {"cell_angstrom": [10.5, 10.5, 30.0], "elements": "Si Si O O Si O O Si O Si Si Si O O O O Si Si O O O O Si O O O O O Si O Si O O O O O Si O Si O Si O O O O O O O O O Si O Si Si Si Si O Si O O O O O Si Si O O O O O O Si O O O O O O Hf O O O O O Hf O O Hf O Hf O O Hf O O O Hf Hf O Hf Hf O O Hf O O O O Hf Hf O Hf Hf Hf O O O O Hf O O O O O O O Hf O Hf Hf O O Hf O O O O Hf Hf Hf O Hf O O O Nb O O O Pa O O O Pa O O O Pa O Pa Pa O O Nb O O Pa O O O O O", "tags": "1001111011100101110100101010010110101001110001111110100011100001001110101122122121122222211111211212222112122221212111122211111121222121212111221111111111111111111111111111", "positions_angstrom": [[10.36, 0.198, 15.681], [10.06, 7.42, 6.452], [2.42, 7.739, 7.59], [3.47, 8.152, 9.945], [7.941, 2.367, 11.407], [0.682, 3.503, 9.593], [6.318, 5.779, 10.122], [6.4, 3.985, 6.998], [3.815, 9.107, 12.492], [2.452, 1.585, 12.176], [8.206, 5.985, 14.162], [7.18, 6.887, 6.146], [9.618, 8.591, 7.504], [5.551, 9.536, 10.563], [2.889, 2.609, 8.514], [0.437, 9.776, 10.212], [0.356, 3.54, 11.175], [7.458, 4.749, 9.701], [6.654, 5.325, 6.056], [0.191, 5.081, 11.686], [2.307, 5.9, 5.795], [6.117, 7.909, 5.415], [5.088, 5.403, 11.129], [0.992, 3.598, 6.988], [4.13, 4.469, 10.157], [8.722, 7.001, 5.586], [0.943, 8.482, 12.459], [6.251, 1.048, 8.562], [8.091, 9.01, 7.869], [8.933, 9.909, 16.044], [3.432, 8.661, 8.44], [2.38, 0.916, 10.681], [5.011, 7.429, 16.471], [0.709, 1.144, 8.436], [7.126, 3.425, 10.553], [4.889, 4.062, 7.568], [9.466, 6.097, 11.328], [2.571, 5.163, 8.269], [4.986, 8.916, 6.04], [2.405, 5.97, 19.056], [1.579, 0.176, 9.471], [9.128, 9.794, 12.437], [0.806, 8.001, 5.548], [0.138, 6.085, 7.213], [6.625, 2.439, 6.417], [4.766, 6.906, 11.644], [7.353, 0.919, 10.973], [9.678, 7.618, 10.887], [9.523, 2.598, 11.318], [8.882, 5.38, 10.001], [6.482, 7.698, 15.842], [2.778, 10.134, 8.433], [10.269, 9.0, 11.516], [1.266, 2.675, 8.323], [3.678, 4.028, 8.635], [6.469, 0.862, 6.937], [5.393, 4.551, 12.497], [4.457, 8.449, 11.205], [10.04, 4.57, 16.796], [7.447, 4.266, 8.198], [7.717, 10.283, 6.881], [4.834, 8.659, 7.646], [3.55, 8.438, 5.353], [6.642, 0.009, 9.844], [1.484, 5.181, 7.043], [7.299, 7.582, 7.631], [1.494, 2.897, 12.102], [7.82, 9.508, 9.354], [7.526, 2.443, 12.957], [5.354, 0.035, 6.013], [2.121, 4.356, 16.891], [2.321, 7.546, 5.976], [7.584, 7.595, 17.047], [2.166, 2.814, 18.989], [3.694, 4.335, 24.595], [6.14, 7.829, 24.643], [7.92, 0.732, 20.992], [6.459, 6.077, 22.831], [7.576, 0.829, 23.111], [5.188, 7.826, 20.891], [3.738, 6.074, 22.635], [10.12, 8.946, 18.553], [2.659, 7.818, 20.925], [8.993, 9.577, 22.634], [7.577, 4.328, 23.117], [8.947, 7.83, 24.592], [3.693, 0.83, 24.586], [2.328, 7.826, 23.113], [6.134, 0.825, 24.636], [6.478, 4.414, 19.239], [7.582, 9.492, 19.19], [6.209, 0.88, 17.576], [9.238, 9.495, 20.483], [3.303, 9.372, 15.572], [8.941, 0.831, 24.587], [5.086, 0.926, 20.453], [1.284, 7.695, 19.27], [10.241, 6.077, 24.22], [10.398, 7.805, 20.823], [2.328, 4.328, 23.117], [4.993, 9.575, 24.215], [6.458, 2.579, 22.829], [1.213, 9.578, 22.833], [3.601, 2.983, 17.047], [5.111, 9.308, 18.871], [6.138, 4.324, 24.647], [5.211, 6.206, 18.964], [8.987, 2.582, 22.635], [4.99, 6.076, 24.223], [2.324, 0.829, 23.115], [3.738, 2.585, 22.636], [9.193, 6.04, 20.539], [7.579, 7.827, 23.116], [3.716, 2.756, 20.462], [1.209, 6.077, 22.826], [10.361, 0.712, 20.258], [7.615, 6.176, 19.256], [7.425, 2.427, 19.29], [9.166, 2.571, 20.433], [8.945, 4.335, 24.593], [3.741, 9.575, 22.63], [1.208, 2.578, 22.825], [2.633, 0.892, 20.893], [4.384, 4.435, 15.678], [2.612, 4.341, 21.064], [7.124, 1.94, 15.398], [1.328, 0.946, 18.779], [7.81, 7.85, 20.99], [10.24, 9.576, 24.222], [0.714, 4.405, 18.472], [0.89, 7.825, 24.643], [0.884, 0.829, 24.644], [4.99, 2.578, 24.222], [5.103, 4.322, 20.804], [0.888, 4.325, 24.643], [7.857, 4.301, 20.93], [3.697, 7.828, 24.585], [3.741, 9.632, 20.465], [10.239, 2.578, 24.22], [3.834, 5.973, 20.534], [0.651, 9.395, 15.152], [2.256, 9.112, 13.73], [6.464, 9.576, 22.823], [8.987, 6.079, 22.634], [9.715, 1.387, 14.754], [6.589, 0.664, 19.378], [3.278, 0.983, 17.691], [1.439, 7.459, 17.101], [2.201, 9.552, 19.119], [9.781, 7.862, 16.688], [10.337, 4.324, 20.46], [3.939, 2.199, 12.523], [10.064, 2.656, 18.578], [7.817, 0.295, 13.941], [7.17, 4.156, 17.351], [2.029, 0.568, 13.333], [6.827, 6.741, 14.589], [5.393, 2.868, 13.829], [2.6, 6.967, 14.458], [4.71, 10.315, 16.475], [8.622, 3.173, 16.31], [0.589, 0.853, 16.955], [8.422, 6.068, 12.57], [6.396, 7.752, 19.495], [5.881, 0.59, 13.601], [4.756, 3.269, 18.616], [3.172, 6.247, 16.151], [8.146, 4.461, 14.656], [6.414, 9.259, 15.352], [4.303, 1.848, 15.477], [10.277, 6.26, 18.77], [9.406, 6.814, 14.937]]}, "structure_after_r2SCAN": {"cell_angstrom": [10.5, 10.5, 30.0], "elements": "Si Si O O Si O O Si O Si Si Si O O O O Si Si O O O O Si O O O O O Si O Si O O O O O Si O Si O Si O O O O O O O O O Si O Si Si Si Si O Si O O O O O Si Si O O O O O O Si O O O O O O Hf O O O O O Hf O O Hf O Hf O O Hf O O O Hf Hf O Hf Hf O O Hf O O O O Hf Hf O Hf Hf Hf O O O O Hf O O O O O O O Hf O Hf Hf O O Hf O O O O Hf Hf Hf O Hf O O O Nb O O O Pa O O O Pa O O O Pa O Pa Pa O O Nb O O Pa O O O O O", "tags": "1001111011100101110100101010010110101001110001111110100011100001001110101122122121122222211111211212222112122221212111122211111121222121212111221111111111111111111111111111", "positions_angstrom": [[10.741, 0.225, 15.737], [10.06, 7.42, 6.452], [2.42, 7.739, 7.59], [3.485, 8.153, 9.949], [8.066, 2.327, 11.357], [0.704, 3.513, 9.601], [6.34, 5.766, 10.093], [6.4, 3.985, 6.998], [4.001, 9.15, 12.465], [2.557, 1.608, 12.158], [8.462, 6.054, 14.074], [7.18, 6.887, 6.146], [9.618, 8.591, 7.504], [5.599, 9.517, 10.492], [2.889, 2.609, 8.514], [0.544, 9.836, 10.283], [0.427, 3.525, 11.188], [7.53, 4.796, 9.676], [6.654, 5.325, 6.056], [0.165, 5.057, 11.687], [2.307, 5.9, 5.795], [6.117, 7.909, 5.415], [5.12, 5.391, 11.097], [0.992, 3.598, 6.988], [4.14, 4.459, 10.155], [8.722, 7.001, 5.586], [1.085, 8.476, 12.522], [6.251, 1.048, 8.562], [8.091, 9.01, 7.869], [9.344, 9.97, 16.214], [3.432, 8.661, 8.44], [2.475, 0.979, 10.652], [5.308, 7.727, 16.35], [0.709, 1.144, 8.436], [7.328, 3.488, 10.586], [4.889, 4.062, 7.568], [9.534, 6.156, 11.259], [2.571, 5.163, 8.269], [4.986, 8.916, 6.04], [3.091, 6.08, 18.741], [1.634, 0.222, 9.472], [9.307, 9.843, 12.494], [0.806, 8.001, 5.548], [0.138, 6.085, 7.213], [6.625, 2.439, 6.417], [4.805, 6.891, 11.624], [7.416, 0.922, 10.918], [9.858, 7.667, 10.875], [9.656, 2.5, 11.35], [8.924, 5.516, 9.91], [6.841, 7.706, 15.812], [2.778, 10.134, 8.433], [10.43, 9.022, 11.562], [1.266, 2.675, 8.323], [3.678, 4.028, 8.635], [6.469, 0.862, 6.937], [5.463, 4.518, 12.45], [4.534, 8.434, 11.155], [10.431, 4.85, 16.592], [7.447, 4.266, 8.198], [7.717, 10.283, 6.881], [4.834, 8.659, 7.646], [3.55, 8.438, 5.353], [6.681, 0.009, 9.811], [1.484, 5.181, 7.043], [7.299, 7.582, 7.631], [1.608, 2.941, 12.112], [7.873, 9.512, 9.356], [7.61, 2.367, 12.906], [5.354, 0.035, 6.013], [2.484, 4.392, 16.722], [2.321, 7.546, 5.976], [7.855, 7.634, 17.09], [2.558, 2.799, 18.782], [4.256, 4.328, 24.394], [6.702, 7.822, 24.442], [8.455, 0.724, 20.78], [7.021, 6.071, 22.63], [8.138, 0.823, 22.91], [5.734, 7.822, 20.632], [4.3, 6.067, 22.434], [10.736, 8.968, 18.411], [3.202, 7.785, 20.762], [9.555, 9.57, 22.433], [8.139, 4.322, 22.916], [9.509, 7.823, 24.391], [4.255, 0.823, 24.385], [2.89, 7.82, 22.912], [6.697, 0.818, 24.435], [6.993, 4.396, 19.06], [8.183, 9.501, 18.983], [6.66, 0.842, 17.334], [9.798, 9.529, 20.292], [3.565, 9.626, 15.452], [9.503, 0.825, 24.386], [5.63, 0.906, 20.29], [1.841, 7.682, 19.129], [10.803, 6.07, 24.019], [10.954, 7.825, 20.679], [2.89, 4.322, 22.916], [5.555, 9.568, 24.013], [7.02, 2.573, 22.628], [1.775, 9.571, 22.632], [3.939, 2.999, 16.982], [5.73, 9.359, 18.703], [6.7, 4.318, 24.445], [5.816, 6.194, 18.754], [9.549, 2.576, 22.434], [5.552, 6.069, 24.021], [2.887, 0.822, 22.914], [4.3, 2.578, 22.435], [9.76, 6.022, 20.388], [8.141, 7.82, 22.915], [4.215, 2.767, 20.274], [1.771, 6.07, 22.625], [10.879, 0.79, 19.988], [8.211, 6.129, 19.099], [7.828, 2.407, 19.107], [9.619, 2.57, 20.205], [9.507, 4.328, 24.391], [4.303, 9.568, 22.429], [1.77, 2.571, 22.624], [3.164, 0.863, 20.667], [4.757, 4.477, 15.631], [3.146, 4.374, 20.826], [7.606, 2.065, 15.331], [1.996, 0.799, 18.659], [8.364, 7.857, 20.773], [10.802, 9.57, 24.021], [1.092, 4.405, 18.248], [1.452, 7.818, 24.441], [1.446, 0.822, 24.443], [5.552, 2.571, 24.02], [5.644, 4.318, 20.637], [1.45, 4.318, 24.442], [8.392, 4.279, 20.745], [4.259, 7.821, 24.384], [4.378, 9.586, 20.278], [10.801, 2.571, 24.018], [4.43, 5.991, 20.323], [0.926, 9.343, 15.212], [2.48, 9.115, 13.708], [7.026, 9.569, 22.622], [9.549, 6.073, 22.433], [10.088, 1.365, 14.765], [7.078, 0.606, 19.138], [3.877, 0.99, 17.682], [1.82, 7.426, 16.919], [2.862, 9.451, 18.903], [10.208, 7.877, 16.6], [10.864, 4.279, 20.268], [4.061, 2.158, 12.55], [10.244, 2.879, 18.245], [8.128, 0.362, 14.047], [7.605, 4.261, 17.149], [2.107, 0.56, 13.282], [7.04, 6.55, 14.705], [5.567, 2.869, 13.785], [2.984, 7.08, 14.464], [5.148, 10.35, 16.227], [9.11, 3.332, 16.149], [1.133, 0.925, 16.876], [8.454, 6.235, 12.479], [7.031, 7.723, 19.242], [6.061, 0.631, 13.939], [5.192, 3.318, 18.462], [3.584, 6.27, 16.123], [8.683, 4.511, 14.429], [7.018, 9.178, 15.139], [4.499, 1.902, 15.406], [10.838, 6.285, 18.661], [9.569, 7.032, 14.81]]}, "run_times": ["melt and quench of 2 cells with the learned potential PET-MAD, 64 runs (172 atoms): 2,257 to 5,533 s each on 4 vCPUs (AMD EPYC, Intel Xeon).", "r²SCAN relaxation, 128 runs (172 atoms): 308 to 2,374 s each on 16 vCPUs (AMD EPYC, Intel Xeon).", "HSE06 single point, 4 runs (172 atoms): 555 to 691 s each on 16 vCPUs (AMD EPYC)."]}